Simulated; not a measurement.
{"formula": "Cs2BeCl4", "space_group": "Pnma", "property": "band gap under pressure", "method": {"name": "r²SCAN+rVV10, from cells of slightly less and more volume with the shape and atoms relaxed, at 0 K", "program": "dft", "known_error": "In our tests of r²SCAN on nine mostly stiff crystals without moments, the gap's dE/d ln V was on average 1.0 eV from the measured one and its dE/dP 7 meV per GPa, though a soft crystal's error per GPa can be many times that."}, "notes": ["The remaining notes are on the crystal's structure and ground state.", "The gap of a halide in r²SCAN+rVV10 is typically 25 to 35% too narrow, by our tests."], "structure": {"cell": {"a": 9.583, "b": 7.092, "c": 12.303}, "sites": [["Cs", "4c", 0.0276, 0.25, 0.1724], ["Cs", "4c", 0.3472, 0.25, 0.8968], ["Be", "4c", 0.2522, 0.25, 0.5827], ["Cl", "4c", 0.1939, 0.25, 0.424], ["Cl", "4c", 0.4634, 0.25, 0.6034], ["Cl", "8d", 0.1716, 0.0162, 0.6536]], "relaxed_in": "r²SCAN+rVV10", "starting_structure": "a calculated one from the Materials Project"}, "values": {"gap_slope_with_pressure_meV_per_GPa": 216, "gap_slope_with_log_volume_eV": -3.89, "least_direct_gap_slope_with_log_volume_eV": -3.65, "hydrostatic_bulk_modulus_GPa": 18.0}, "ground_state": {"method": "r²SCAN+rVV10", "program": "dft", "energy_above_hull_meV_per_atom": 0, "band_gap_eV": 6.31, "magnetic_order": "none"}, "notes_on_the_results": {"notes": ["With 2% less and more volume (steps of 0.02 in ln V), and the shape and atoms relaxed, the pressure changes by +0.38 and −0.34 GPa, which is a bulk modulus of 18.0 GPa. Each 1% of volume changes a by 0.33%, b by 0.31% and c by 0.35%.", "The r²SCAN+rVV10 gap changes by +78 meV when squeezed and by −77 meV when stretched, so dE/d ln V is −3.89 eV and dE/dP is 215.6 meV per GPa.", "The least direct gap changes by +73 meV when squeezed and by −73 meV when stretched, so its dE/d ln V is −3.65 eV and its dE/dP is 202.2 meV per GPa."]}, "run_times": {"this_property": ["r²SCAN+rVV10 relaxation in a fixed cell, 6 runs (28 atoms, 48 k-points): from 16 s (1 step) to 35 s (4 steps) on 16 vCPUs (AMD EPYC), summing to 2.6 min.", "r²SCAN+rVV10 single point with band energies, 3 runs (28 atoms, 12 k-points, bands at 22 k-points): 14 to 15 s each on 16 vCPUs (AMD EPYC), summing to 44 s.", "Together these used 54 vCPU-minutes."]}}